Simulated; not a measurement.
{"formula": "Rb2Dy4Cu4S9", "space_group": "C2/m", "property": "effective masses", "method": {"name": "r²SCAN without spin–orbit coupling or phonons, as the bare bands' conductivity masses, averaged over each edge's carriers at 300 K", "program": "Our DFT code and BoltzTraP2 26.3.1"}, "notes": ["A carrier's mass is the harmonic mean over directions.", "The distance to the next band is the least at one k-point, among the states within 0.1 eV of the edge.", "Real 4f levels, which are left out, can lie within the gap, and then take the place of a band edge.", "Values are capped at 50 mₑ. A heavier mass is only rough, and the interpolation's noise can make it far too light.", "Coordinates of k are in the reciprocal axes of the conventional cell.", "The remaining notes are on the crystal's structure and ground state.", "Dy is calculated as trivalent, with its 4f electrons held in the core, so their moment and levels are left out. Its PAW file is pslibrary's, regenerated with an added f projector that was set by agreement with VASP.", "r²SCAN puts Cu's and Ag's filled d levels too high, so such a compound's gap is typically 0.6 to 1.1 eV too narrow, and can close."], "caution": "Some of these results are doubtful; see the notes after them.", "structure": {"cell": {"a": 13.833, "b": 3.946, "c": 15.941, "beta": 109.14}, "sites": [["Rb", "4i", 0.0278, 0, 0.7698], ["Dy", "4i", 0.2325, 0, 0.6039], ["Dy", "4i", 0.3457, 0, 0.9459], ["Cu", "4i", 0.2488, 0, 0.2292], ["Cu", "4i", 0.4314, 0, 0.5394], ["S", "2a", 0, 0, 0], ["S", "4i", 0.1389, 0, 0.426], ["S", "4i", 0.2964, 0, 0.1008], ["S", "4i", 0.3421, 0, 0.7771], ["S", "4i", 0.3917, 0, 0.3757]], "relaxed_in": "r²SCAN", "starting_structure": "a calculated one from the Open Quantum Materials Database"}, "values": {"electron_mass_mₑ": 0.69, "electron_masses_by_direction_mₑ": {"along b": 0.3, "along a": 1.1, "normal to the ab plane": "over 50"}, "electron_density_of_states_mass_mₑ": 1.3, "effective_density_of_conduction_states_at_300_K_per_cm3": 3.8e+19, "conduction_bottom_at": "zone-boundary point k = (1, 0, 0)", "distance_to_the_next_conduction_band_eV": 0.69, "hole_mass_mₑ": 1.3, "hole_masses_by_direction_mₑ": {"along b": 0.69, "at 18° from [10−1]": 2.0, "at 9° from [101]": 2.6}, "hole_density_of_states_mass_mₑ": 1.5, "effective_density_of_valence_states_at_300_K_per_cm3": 4.4e+19, "valence_top_at": "Γ", "distance_to_the_next_valence_band_eV": 0.01}, "ground_state": {"method": "r²SCAN", "program": "our DFT code", "energy_above_hull_meV_per_atom": 0, "magnetic_order_without_4f_moments": "none"}, "notes_on_the_results": {"notes": ["Electrons, whose edge lies at the zone-boundary point k = (1, 0, 0): 0.30 mₑ along b, 1.05 along a and 560 normal to the ab plane, with a harmonic mean of 0.69. Their density-of-states mass, with all bands and valleys, is 1.32 mₑ. At the edge's own wavevector, the next band lies 0.77 eV higher. Among the states within 0.1 eV of the edge, that vertical distance falls to about 0.69 eV.", "The gap of these bands, 1.09 eV, is well under HSE06's, 1.83, so a light band's mass is probably too light."], "on_the_method": {"known_error": "These bands' gap is far from HSE06's, which our tests don't cover, and a light band's mass can then be off by a factor of two or more."}}, "run_times": {"this_property": ["Our DFT code, r²SCAN single point with band energies, 6 runs (19 atoms, 36 k-points): from 13 s (bands at 43 k-points) to 74 s (bands at 320 k-points) on 16 vCPUs, summing to 3.4 min.", "BoltzTraP2, band interpolation and Boltzmann transport (19 atoms, 8 bands, 514 irreducible k-points): 22 s on 4 vCPUs (AMD EPYC).", "Together these used 56 vCPU-minutes."]}}